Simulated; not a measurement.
{"formula": "Cu7Ag", "space_group": "Fm-3m", "property": "Bader charges", "method": {"name": "r²SCAN, with Bader's analysis of the density", "program": "our DFT code", "known_error": "In our tests on over 100 crystals, our DFT code's and VASP's mean charges of an element differed by 0.01 e in the median, and by about 0.3 e at most, in perchlorates, where our DFT code's match a calculation with all the electrons."}, "notes": ["A Bader charge is not an oxidation state: in a salt it's usually smaller, and in an alloy it also counts how the atoms share the space.", "Our own script averages the atoms' charges, and gives any maximum of the density on a bond between two like atoms of a non-metal or metalloid to those atoms.", "Electrons between the atoms, as in an electride, count as an atom's unless the density has a maximum there."], "values": {"mean_charges_e": {"Cu": 0.03, "Ag": -0.18}, "mean_basin_volumes_Å3": {"Cu": 11.9, "Ag": 14.9}}, "structure": {"cell": {"a": 7.315}, "sites": [["Cu", "4a", 0, 0, 0], ["Cu", "24d", 0, 0.25, 0.25], ["Ag", "4b", 0.5, 0.5, 0.5]], "relaxed_in": "r²SCAN", "starting_structure": "an ordered model of a disordered alloy, made by putting other elements into a structure from the Materials Project or the Crystallography Open Database and relaxing it with the learned potential PET-OMat"}, "ground_state": {"method": "r²SCAN", "program": "our DFT code", "energy_above_hull_meV_per_atom": 71, "magnetic_order": "none"}, "notes_on_the_results": {"notes": ["The remaining notes are on the crystal's structure and ground state.", "Another structure of this formula, one from OQMD in space group Pmmm, lies 20 meV per atom below the crystal."]}, "run_times": {"this_property": ["Our DFT code, r²SCAN single point with Bader charges (8 atoms, 1,024 k-points): 12 s on 4 vCPUs (AMD EPYC)."]}}